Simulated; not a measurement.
{"material": "amorphous In₈₁Mg₁₉ oxide", "family": "amorphous oxide semiconductors", "design": {"base": "In", "second": "Mg", "second_percent": 19, "third": null, "third_percent": 0, "fourth": null, "fourth_percent": 0}, "nominal_atomic_percent": {"In": 33.68, "Mg": 7.9, "O": 58.42}, "method": "One cell of this glass, which learned potentials quenched from the melt and DFT then relaxed. One cell's values scatter about the glass's. Springs kept the hot anions from pairing. So fast a quench leaves more disorder than a real glass has, and the composition may really crystallise or unmix. VASP then calculated the cells in r²SCAN+rVV10 at one k-point, without spin. A cell counts as relaxed if no force is over 0.15 eV/Å. A learned potential proposes how the ions follow a strain or a field, and directions in which it slides are pinned. That can leave one cell's modulus a fifth too high. The moduli are Voigt's averages, an upper bound. Neighbours are counted within 1.32 times the cation's usual distance to its three nearest anions, and their means are over the cations. The mean bond length averages each kind of bond's median. The formation energy is from the elements' crystals and molecules, whose runs had their own cutoff and k-meshes, with no correction. The electrons' responses are plain r²SCAN's. The spectrum is of independent electrons on a finer mesh, with the empty bands raised by HSE06's shift. Tauc's line is fitted where α is 30,000 to 200,000 per cm, and no gap is given where it ends well below the cells' lowest transitions. The index is at 633 nm, from ε∞ in a finite field, with that spectrum's dispersion.", "check_against_measurements": {"summary": "Against measurements on dense films and bulk glasses of oxides and oxynitrides, this method's mean error, and its root-mean-square error in a change, were: density 1% low and 5% (45 cases); Young's modulus 18% low and 21% (29 cases); index 1% high and 3% (34 cases); dielectric constant κ 3% low and 37% (76 cases); Tauc gap 13% low and 23% (31 cases, and 1 with no value). Over amorphous materials of all sorts, they were 1% high and 2% for 50 bond lengths, and 1% high and 13% for 53 coordination numbers. No formation energy or thermal conductivity was compared.", "properties": {"density": {"bar": "met", "least_change_taken_as_resolved": "12%"}, "Young's modulus": {"bar": "missed, with an error in a change of 21% (23% among films), against a bar of 11% and 64% for predicting no change", "least_change_taken_as_resolved": "26%"}, "refractive index": {"bar": "missed, with an error in a change of 4.1% among films, against a bar of 3.5% and 19% for predicting no change", "least_change_taken_as_resolved": "7%"}, "dielectric constant κ": {"bar": "missed, with an error in a change of 37% (45% among films), against a bar of 15% and 90% for predicting no change", "least_change_taken_as_resolved": "57%"}, "mean bond length": {"bar": "missed, with an error in a change of 2.7% among films, against a bar of 2% and 22% for predicting no change", "least_change_taken_as_resolved": "4%"}, "mean coordination number": {"bar": "missed, with an error in a change of 13% (15% among films), against a bar of 10% and 69% for predicting no change", "least_change_taken_as_resolved": "17%"}}}, "atoms_in_the_cell": {"In": 34, "Mg": 8, "O": 59}, "density_g_per_cm3": 6.298, "youngs_modulus_gpa": 86.922, "mean_coordination": 5.286, "mean_bond_length_angstrom": 2.134, "formation_energy_ev_per_atom": -1.913, "bulk_modulus_gpa": 87.389, "shear_modulus_gpa": 32.574, "failures": [], "structure_from_the_learned_potential": {"cubic_cell_side_angstrom": 11.009, "positions_angstrom": {"In": [[0.52, 7.524, 10.614], [1.439, 9.335, 2.33], [1.304, 3.221, 4.937], [6.023, 10.467, 7.38], [4.087, 10.932, 2.051], [6.662, 1.072, 0.543], [3.085, 0.271, 7.482], [4.112, 7.087, 2.258], [6.438, 2.73, 5.861], [4.012, 5.824, 10.111], [10.359, 7.594, 7.797], [9.517, 1.88, 9.899], [6.709, 8.138, 0.865], [0.909, 10.713, 9.867], [0.868, 9.824, 5.776], [1.084, 4.149, 10.444], [8.121, 8.367, 5.707], [4.03, 3.364, 2.499], [9.195, 4.175, 7.714], [1.606, 6.582, 5.075], [6.473, 3.197, 9.211], [6.413, 5.824, 7.223], [9.294, 0.592, 6.982], [3.967, 9.487, 10.311], [3.71, 2.295, 10.418], [3.083, 7.897, 7.436], [9.667, 0.767, 3.85], [9.484, 4.086, 4.552], [0.8, 5.603, 2.204], [6.884, 10.833, 4.009], [6.943, 6.022, 3.46], [8.458, 9.428, 9.675], [9.619, 8.417, 2.898], [8.57, 4.323, 1.208]], "Mg": [[8.181, 6.407, 9.951], [4.311, 5.172, 4.731], [9.367, 10.861, 1.139], [3.428, 3.82, 7.273], [1.129, 1.815, 1.908], [4.233, 9.263, 4.699], [3.731, 1.402, 4.963], [0.838, 2.571, 7.813]], "O": [[2.655, 4.742, 5.696], [7.895, 1.259, 5.305], [2.399, 2.134, 6.586], [8.28, 7.007, 7.267], [7.967, 4.262, 6.006], [10.706, 3.486, 6.353], [8.641, 9.806, 4.221], [4.856, 3.128, 4.57], [2.426, 3.414, 8.965], [2.852, 10.563, 5.458], [8.704, 7.005, 4.119], [0.222, 7.574, 1.674], [1.18, 6.893, 7.146], [2.149, 0.162, 1.608], [5.58, 1.395, 9.701], [5.483, 10.134, 0.632], [10.007, 9.143, 6.526], [7.977, 4.199, 3.151], [1.997, 5.99, 10.837], [2.907, 0.454, 9.639], [5.908, 6.112, 5.283], [6.19, 9.357, 5.577], [7.747, 6.152, 0.862], [7.052, 8.0, 9.811], [2.33, 3.15, 0.888], [2.566, 5.988, 3.116], [10.121, 6.422, 9.523], [10.874, 0.916, 8.436], [3.434, 7.617, 5.432], [6.039, 7.839, 2.791], [7.878, 2.864, 10.969], [2.501, 2.278, 3.517], [5.007, 1.07, 6.661], [4.931, 4.07, 10.487], [4.426, 9.469, 8.273], [5.44, 3.826, 7.403], [10.501, 9.108, 9.571], [8.635, 8.994, 1.07], [0.694, 8.399, 4.201], [7.561, 4.956, 8.848], [5.01, 5.197, 2.715], [10.881, 1.056, 0.298], [10.602, 3.556, 9.154], [10.651, 4.454, 0.994], [4.824, 1.816, 1.357], [1.961, 9.065, 10.87], [4.544, 7.515, 0.211], [4.351, 6.348, 8.149], [7.96, 10.217, 7.796], [8.314, 0.25, 10.528], [3.437, 8.977, 2.809], [1.735, 9.622, 7.796], [0.228, 5.165, 4.171], [10.827, 0.627, 5.572], [7.921, 0.727, 2.321], [10.626, 10.371, 2.543], [4.91, 0.129, 3.886], [8.281, 2.232, 8.108], [10.671, 2.55, 3.433]]}}, "structure_relaxed_by_dft": {"cubic_cell_side_angstrom": 10.996, "positions_angstrom": {"In": [[0.516, 7.509, 10.602], [1.438, 9.322, 2.302], [1.294, 3.209, 4.921], [6.025, 10.481, 7.383], [4.076, 10.935, 2.054], [6.652, 1.065, 0.537], [3.079, 0.274, 7.481], [4.109, 7.091, 2.267], [6.428, 2.724, 5.854], [4.021, 5.819, 10.104], [10.351, 7.59, 7.79], [9.496, 1.873, 9.881], [6.698, 8.134, 0.869], [0.914, 10.698, 9.862], [0.869, 9.817, 5.757], [1.072, 4.147, 10.415], [8.113, 8.356, 5.708], [4.023, 3.366, 2.499], [9.175, 4.188, 7.705], [1.604, 6.573, 5.065], [6.463, 3.188, 9.194], [6.401, 5.825, 7.217], [9.29, 0.581, 6.966], [3.966, 9.479, 10.301], [3.701, 2.287, 10.417], [3.085, 7.896, 7.433], [9.654, 0.774, 3.842], [9.462, 4.109, 4.552], [0.814, 5.572, 2.19], [6.875, 10.802, 3.998], [6.933, 6.022, 3.445], [8.451, 9.403, 9.66], [9.62, 8.392, 2.904], [8.557, 4.293, 1.224]], "Mg": [[8.18, 6.379, 9.976], [4.31, 5.164, 4.731], [9.361, 10.843, 1.134], [3.422, 3.795, 7.26], [1.12, 1.813, 1.899], [4.23, 9.26, 4.697], [3.725, 1.4, 4.958], [0.826, 2.567, 7.798]], "O": [[2.649, 4.731, 5.688], [7.884, 1.244, 5.299], [2.386, 2.129, 6.574], [8.302, 6.968, 7.244], [7.942, 4.256, 6.001], [10.682, 3.491, 6.342], [8.638, 9.783, 4.214], [4.841, 3.127, 4.565], [2.419, 3.396, 8.953], [2.851, 10.553, 5.455], [8.7, 6.974, 4.124], [0.226, 7.55, 1.672], [1.184, 6.888, 7.143], [2.145, 0.168, 1.568], [5.571, 1.378, 9.673], [5.482, 10.124, 0.637], [10.0, 9.147, 6.521], [7.95, 4.181, 3.158], [1.996, 5.981, 10.81], [2.905, 0.456, 9.636], [5.902, 6.116, 5.274], [6.183, 9.356, 5.584], [7.725, 6.134, 0.902], [7.046, 7.969, 9.797], [2.319, 3.169, 0.894], [2.567, 5.987, 3.113], [10.112, 6.397, 9.513], [10.858, 0.909, 8.424], [3.423, 7.62, 5.426], [6.033, 7.857, 2.803], [7.859, 2.853, 10.953], [2.496, 2.261, 3.503], [5.001, 1.088, 6.651], [4.927, 4.057, 10.471], [4.426, 9.471, 8.263], [5.424, 3.833, 7.392], [10.494, 9.092, 9.559], [8.635, 8.971, 1.07], [0.69, 8.387, 4.19], [7.542, 4.956, 8.85], [5.007, 5.198, 2.711], [10.864, 1.059, 0.294], [10.577, 3.545, 9.134], [10.629, 4.448, 0.977], [4.823, 1.824, 1.352], [1.963, 9.038, 10.859], [4.541, 7.513, 0.22], [4.367, 6.371, 8.151], [7.958, 10.186, 7.78], [8.304, 0.24, 10.51], [3.43, 8.983, 2.807], [1.731, 9.611, 7.794], [0.226, 5.165, 4.158], [10.83, 0.644, 5.554], [7.906, 0.72, 2.314], [10.624, 10.37, 2.54], [4.903, 0.134, 3.888], [8.259, 2.23, 8.086], [10.648, 2.566, 3.414]]}}, "run_times": ["melt and quench on the learned potential PET-MAD-S 1.6, 6 runs (101 atoms): 5,435 to 9,519 s each on 4 vCPUs (Intel Xeon).", "r²SCAN+rVV10 relaxation in VASP, 6 runs (101 atoms): 514 to 3,612 s each on 16 vCPUs (AMD EPYC, Intel Xeon).", "r²SCAN response to a field in VASP, 4 runs (101 atoms): 1,401 to 2,992 s each on 16 vCPUs (AMD EPYC, Intel Xeon).", "r²SCAN+rVV10 force constants in VASP, 4 runs (101 atoms): 605 to 920 s each on 16 vCPUs (AMD EPYC, Intel Xeon).", "r²SCAN+rVV10 elastic constants in VASP, 5 runs (101 atoms): 1,345 to 2,234 s each on 16 vCPUs (AMD EPYC, Intel Xeon).", "HSE06 levels in VASP, 4 runs (101 atoms): 279 to 356 s each on 16 vCPUs (AMD EPYC, Intel Xeon).", "r²SCAN optical spectrum in VASP, 4 runs (101 atoms): 1,271 to 1,775 s each on 16 vCPUs (AMD EPYC, Intel Xeon).", "r²SCAN+rVV10 elastic constants in VASP, with no result: 2,248 s on 16 vCPUs (AMD EPYC)."]}